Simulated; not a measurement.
{"formula": "Pt3CrO8", "space_group": "P6_3mc", "property": "lattice thermal conductivity", "of": {"temperature_K": 300}, "method": {"name": "the phonons' Boltzmann equation with three-phonon, four-phonon and isotope scattering but none by electrons or spins, and wave-like tunnelling between branches, on forces from r²SCAN", "program": "The DFT code, phono3py 4.13 and FourPhonon 1.3, with our own scripts for the force constants", "known_error": "In our test on six metals, against the lattice's part in published calculations that have the electrons' scattering, three came within 15% and three were about 2 to 4 times too high, and four carbides and nitrides that we checked for their high values were 4 to 9 times too high."}, "notes": ["The conductivity is a mean over directions, for the perfect lattice as it is at 0 K, whether or not that survives to this temperature.", "The force constants were fitted to the forces in 58 randomly displaced supercells, without the long-range forces of Born charges, which need a gap.", "The forces are those of the ferromagnetic state that was calculated, at 0 K. Heat that the spins carry is left out, and so is their scattering of phonons. That scattering would lower the lattice's part, above all where the spins are disordered.", "In r²SCAN the crystal has no gap, or one of under 0.1 eV. Heat that electrons carry, which is most of a good metal's, is left out, and so is their scattering of phonons. In our test, InAs, InSb and black phosphorus, whose calculated gaps are under 0.1 eV, came within 13% of their measured conductivities. Cu, TiC and θ-TaN came within 15% of the lattice's part in published calculations that have that scattering, but W was 4 times as high. Al was about 2 to 3.5 times as high as published even without it. TiN, HfN, TaC and NbC, which were checked for their high values, were 4 to 9 times as high as published lattice parts.", "The strongest bonds set the cubic forces' share, which says little of a loosely held atom.", "The carriers' medians are weighted by the heat that each mode carries, and that of the free path needn't be the product of the other two. These medians follow whichever modes still carry the heat, so more scattering can raise them.", "Branches are counted from the lowest at each wavevector.", "The phonons' mesh has 245 wavevectors, and a listed mode's share of the heat is that of all its equivalent wavevectors together. The modes nearest Γ also stand for the longer waves that the mesh misses, so their shares, and those of the lowest frequencies, depend on the mesh.", "Tunnelling between branches is in the conductivity, and is left out of the shares of the heat and of the medians.", "The crystal is taken as perfectly ordered, and any mixing of its elements on one kind of site, as in a solid solution, would usually lower the conductivity, and greatly if their masses differ widely.", "The heat capacity and the diffusivity too are the vibrations' alone.", "The supercells' electrons are smeared by 0.2 eV, which weakens any anomaly that comes from the Fermi surface.", "Wavevectors q are in the reciprocal axes of the conventional cell.", "The values leave out spin–orbit coupling.", "The remaining notes are on the crystal's structure and ground state.", "Without a U, r²SCAN can turn an insulating oxide or halide with moments into a metal.", "r²SCAN can give a metal moments that are too large, or that the real one lacks, and can choose the wrong order."], "caution": "The crystal's structure or ground state is in some doubt; see the notes after the results.", "values": {"conductivity_W_per_m_K": 38, "conductivity_by_axis_W_per_m_K": {"a": 45, "b": 45, "c": 23}, "isotopically_pure_conductivity_W_per_m_K": 38, "conductivity_in_100_nm_grains_W_per_m_K": 14, "conductivity_by_axis_within_one_100_nm_grain_W_per_m_K": {"a": 18, "b": 18, "c": 8.2}, "frequency_below_which_heat_is_carried_in_100_nm_grains_cm-1": {"50%": 95, "90%": 204}, "percent_of_heat_by_the_lowest_three_branches_in_100_nm_grains": 43, "lattice_thermal_diffusivity_mm2_per_s": 15, "isochoric_heat_capacity_MJ_per_m3_K": 2.57, "heat_carriers": {"median_free_path_nm": 170, "median_speed_km_per_s": 2.8, "median_lifetime_ps": 56, "percent_of_heat_capacity_that_carries_half_the_heat": 1.5}, "frequency_below_which_heat_is_carried_cm-1": {"50%": 66, "90%": 170}, "percent_of_heat_by_frequency_cm-1": {"0 to 40": 20, "40 to 60": 26, "60 to 80": 15, "80 to 100": 12, "100 to 120": 7, "120 to 140": 3, "140 to 160": 5, "160 to 180": 2, "180 to 200": 4, "over 200": 5}, "percent_of_heat_by_branch": {"1": 21, "2": 23, "3": 21, "4": 4, "5": 9, "6": 3, "7 to 72": 18}, "modes_that_carry_the_most_heat": [{"branch": 3, "at": "q = (1/7, 0, 0)", "equivalent_wavevectors": 6, "frequency_cm-1": 51, "speed_km_per_s": 5.6, "lifetime_ps": 110, "percent_of_heat": 6.2}, {"branch": 2, "at": "q = (1/7, 0, 0)", "equivalent_wavevectors": 6, "frequency_cm-1": 28, "speed_km_per_s": 3.1, "lifetime_ps": 290, "percent_of_heat": 5.2}, {"branch": 3, "at": "q = (1/7, 0, 1/5)", "equivalent_wavevectors": 12, "frequency_cm-1": 60, "speed_km_per_s": 5.0, "lifetime_ps": 67, "percent_of_heat": 5.1}, {"branch": 1, "at": "q = (1/7, 0, 1/5)", "equivalent_wavevectors": 12, "frequency_cm-1": 31, "speed_km_per_s": 2.5, "lifetime_ps": 250, "percent_of_heat": 4.9}, {"branch": 2, "at": "q = (1/7, 0, 1/5)", "equivalent_wavevectors": 12, "frequency_cm-1": 35, "speed_km_per_s": 3.0, "lifetime_ps": 130, "percent_of_heat": 3.5}, {"branch": 1, "at": "q = (1/7, 0, 0)", "equivalent_wavevectors": 6, "frequency_cm-1": 25, "speed_km_per_s": 2.8, "lifetime_ps": 210, "percent_of_heat": 3.0}, {"branch": 5, "at": "q = (1/7, 1/7, 1/5)", "equivalent_wavevectors": 12, "frequency_cm-1": 91, "speed_km_per_s": 4.6, "lifetime_ps": 40, "percent_of_heat": 2.1}, {"branch": 3, "at": "q = (0, 0, 1/5)", "equivalent_wavevectors": 2, "frequency_cm-1": 32, "speed_km_per_s": 4.1, "lifetime_ps": 220, "percent_of_heat": 2.0}], "heat_capacity_weighted_anharmonic_linewidth_percent_of_frequency": 0.46, "cubic_forces_at_classical_thermal_displacements_percent_of_harmonic": 12, "four_phonon_percent_of_heat_carrying_phonons_scattering": 2, "tunnelling_percent_of_conductivity": 1}, "structure": {"cell": {"a": 6.091, "c": 8.601}, "sites": [["Pt", "6c", 0.1678, 0.8322, 0], ["Cr", "2b", "1/3", "2/3", 0.2881], ["O", "2a", 0, 0, 0.1124], ["O", "2b", "1/3", "2/3", 0.8863], ["O", "6c", 0.1683, 0.8317, 0.3861], ["O", "6c", 0.4754, 0.5246, 0.1339]], "relaxed_in": "r²SCAN", "starting_structure": "a calculated one from the Alexandria database"}, "ground_state": {"method": "r²SCAN", "program": "dft", "energy_above_hull_meV_per_atom": 106, "magnetic_order": "ferromagnetic", "kind_of_order_is_decided_in_this_method": false}, "notes_on_the_results": {"notes": ["The conductivity would be 2% higher without four-phonon scattering, and unchanged in the relaxation-time approximation.", "Our own correction for the longest sound waves, which phono3py's mesh samples poorly, gives 14% of the conductivity.", "The grains' walls are taken to scatter every phonon. The conductivity in grains includes 0.43 W/(m K) of tunnelling, which was calculated again with the walls' scattering added to the modes' widths. The values by axis within one grain include tunnelling.", "By the fitted force constants, the lowest optical mode at Γ is 78 cm⁻¹, moving the atoms mostly perpendicular to c, with 85% of its kinetic energy on Pt and 14% on O; and the lowest mode of the waves that double the cell, at A, is 51 cm⁻¹, moving the atoms mostly perpendicular to c, with 79% of its kinetic energy on Pt and 16% on O. A mode can be low because its atoms are heavy, so these shares needn't show which atom is held most loosely.", "A separate calculation of its harmonic spectrum, by frozen waves, found no imaginary mode at its own wavevectors.", "The remaining notes are on the crystal's structure and ground state.", "The magnetic order is undecided, since the lowest states are too close to rank with confidence.", "The Cr ions lie on a symmetry axis and, by a rough count from the net moment, may have their d level partly filled, and no run started from a Jahn–Teller distortion that alternates from ion to ion. So r²SCAN could have missed a gap that needs such a distortion, or an order of the orbitals or charges."]}, "run_times": {"this_property": ["Drawing of randomly displaced supercells: 3 s on 4 vCPUs (AMD EPYC).", "r²SCAN single point, 62 runs (spin-polarised): from 60 s (72 atoms, 24 k-points) to 7.2 min (120 atoms, 48 k-points) on 16 vCPUs, summing to 2.3 h.", "phono3py and FourPhonon, phonon Boltzmann transport with three-phonon scattering and randomly sampled four-phonon processes, after a fit of force constants to given forces (24 atoms, 245 three-phonon q-points): 6.0 min on 16 vCPUs (AMD EPYC).", "Together these used 38 vCPU-hours."]}}